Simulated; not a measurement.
{"formula": "Na2CuMnBr6", "space_group": "P1", "property": "orbital make-up of the electronic states", "method": {"name": "r²SCAN+U+rVV10 (U = 1.7 eV on Mn), with Löwdin's projections of the states", "program": "our DFT code", "known_error": "In our tests on eleven compounds of Cr to Ni, VASP's U, which acts on other orbitals than our DFT code's, gave the d states 1 to 9 points more of the valence edge, in one made the lowest empty state another band's, and moved the d states' centre up by up to 0.4 eV and the anion's p down by up to 0.6 in the five where those were compared, while another choice of orbitals often changes a share by 10 to 60% of itself."}, "notes": ["Our DFT code projects the states on free atoms' orbitals, made orthogonal by Löwdin's method, and our own script averages over energy, so counts and shares are approximate.", "A shell's centre is the mean energy of the middle 80% of its filled states, over all its element's atoms, and its marks are the means around their 10% and 90% points. Its count includes its share of the bonds, so a formally empty shell has one too.", "Energies are from the valence-band top, and states are counted down to −12 eV, or −17 for Br 4p. A shell may have gaps between its marks, so its centre is a mean and needn't be a level. Weight in a distant band can pull a mark far out, and the centre too.", "The U lowers the filled states of the shell that it acts on and raises the empty ones, so these figures depend on its size.", "The shares of the highest filled and the lowest empty state are means over any states that are degenerate with them. Those within 0.3 eV can differ, since a flatter band nearby can outweigh that state.", "The rest of the states lies in shells that aren't named, such as most elements' outer s, or in no orbital, as between the atoms. Most metals' empty p shells aren't projected on, so their neighbours' counts and shares take in part of that weight.", "These states are calculated without spin–orbit coupling, which would split Br 4p.", "The remaining notes are on the crystal's structure and ground state.", "r²SCAN binds monovalent Cu in halides too weakly against divalent Cu and the metal, by 0.3 to 0.5 eV for each Cu atom in our tests against measurement. So it makes the real CuCl, CuBr and CuI unstable, and halides with less Cu too stable.", "r²SCAN+U+rVV10 can choose the wrong magnetic order, or give one to a crystal that really has none."], "caution": "The crystal's structure or ground state is in some doubt; see the notes after the results.", "structure": {"cell": {"a": 6.696, "b": 7.428, "c": 11.911, "alpha": 98.73, "beta": 90.25, "gamma": 109.34}, "sites": [["Na", "1a", 0, 0, 0], ["Na", "1a", 0.0303, 0.5503, 0.1675], ["Na", "1a", 0.3109, 0.5963, 0.7672], ["Na", "1a", 0.5803, 0.1651, 0.5143], ["Cu", "1a", 0.0342, 0.0726, 0.3296], ["Cu", "1a", 0.5524, 0.0995, 0.8208], ["Mn", "1a", 0.047, 0.1194, 0.6625], ["Mn", "1a", 0.5172, 0.0183, 0.1656], ["Br", "1a", 0.2578, 0.7691, 0.9985], ["Br", "1a", 0.2712, 0.257, 0.199], ["Br", "1a", 0.2743, 0.8785, 0.3332], ["Br", "1a", 0.2959, 0.368, 0.5462], ["Br", "1a", 0.2983, 0.2683, 0.8679], ["Br", "1a", 0.3052, 0.9075, 0.6573], ["Br", "1a", 0.727, 0.2325, 0.0145], ["Br", "1a", 0.7451, 0.7917, 0.1632], ["Br", "1a", 0.7507, 0.8699, 0.7864], ["Br", "1a", 0.8153, 0.2854, 0.3248], ["Br", "1a", 0.8287, 0.9065, 0.4768], ["Br", "1a", 0.8376, 0.3614, 0.7212]], "relaxed_in": "r²SCAN+U+rVV10 (U = 1.7 eV on Mn)", "starting_structure": "a calculated one from the Alexandria database"}, "values": {"filled_shells": {"Cu 3d": {"electrons_per_atom": 9.5, "centre_eV": -2.15, "lower_mark_eV": -3.7, "upper_mark_eV": -0.7}, "Mn 3d": {"electrons_per_atom": 5.2, "centre_eV": -3.2, "lower_mark_eV": -4.0, "upper_mark_eV": -1.1}, "Br 4p": {"electrons_per_atom": 5.6, "centre_eV": -2.0, "lower_mark_eV": -3.8, "upper_mark_eV": -0.6}}, "shares_within_0.3_eV_of_the_valence_band_top_percent": {"Br 4p": 73, "Cu 3d": 16, "Mn 3d": 10, "the rest": 1}, "shares_within_0.3_eV_of_the_conduction_band_bottom_percent": {"Br 4p": 52, "Cu 3d": 46, "Mn 3d": 1, "the rest": 2}, "shares_of_the_highest_filled_state_percent": {"Br 4p": 74, "Mn 3d": 14, "Cu 3d": 10, "the rest": 1}, "shares_of_the_lowest_empty_state_percent": {"Br 4p": 51, "Cu 3d": 46, "the rest": 2}, "other_spins_edge_below_the_valence_band_top_eV": 0.16, "other_spins_edge_above_the_conduction_band_bottom_eV": 3.39, "top_and_bottom_have_opposite_spins": false}, "ground_state": {"method": "r²SCAN+U+rVV10", "program": "our DFT code", "energy_above_hull_meV_per_atom": 50, "magnetic_order": "ferrimagnetic", "kind_of_order_is_decided_in_this_method": false}, "notes_on_the_results": {"notes": ["The remaining notes are on the crystal's structure and ground state.", "The crystal's relaxation began in space group R3 with 10 atoms in the primitive cell, and didn't keep that symmetry.", "The magnetic order is undecided, since an order that lay near or below parallel spins in rougher runs has no final run on this structure.", "The crystal has moments on Cu, which has no U, and in our tests on such compounds the gap in r²SCAN+U+rVV10 was typically a third of HSE06's."]}, "run_times": {"this_property": ["Our DFT code, r²SCAN+U+rVV10 single point with density of states (40 atoms, 36 k-points, 200-point k-mesh for the density of states, spin-polarised): 13 min on 16 vCPUs (AMD EPYC)."]}}